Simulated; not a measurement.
{"formula": "CaPd2Ag10", "space_group": "Fmmm", "property": "optical response and colour of a metal", "method": {"name": "r²SCAN", "program": "dft", "known_error": "In our tests on 21 metals, its reflectance near 633 nm missed the measured one by 4 percentage points in the median, but by 19 to 28 in copper, TiN and AuAl₂, and in an earlier test by 38 in VN."}, "notes": ["The spectrum is that of independent particles, without local fields or spin–orbit coupling. The free electrons' damping isn't calculated, but taken as 0.1 eV. The transitions between bands are smeared by 0.1 eV, and their lifetimes, which would smooth peaks and dips, are left out.", "A reflectance is a flat surface's at normal incidence, and the colour is that of its mirror reflection in daylight. They and ε are means over polarisations. The film is free-standing and has that mean ε, and the sunlight is AM1.5G. The sphere is far smaller than the wavelength, and a value for a range is a mean over photon energy.", "r²SCAN puts the filled d bands of Ag too high, so any transitions from them begin too low, in a true metal by some tenths of an eV.", "The lowest plasmon is taken as the first energy at which ε₁ rises through zero with an ε₂ under 2, or under 5 if that zero is sharp. The strongest peak of energy loss can lie far higher."], "structure": {"cell": {"a": 5.449, "b": 13.143, "c": 13.438}, "sites": [["Ca", "4a", 0, 0, 0], ["Pd", "8e", 0.25, 0.25, 0], ["Ag", "8d", 0.25, 0, 0.25], ["Ag", "16m", 0, 0.1093, 0.3921], ["Ag", "16m", 0, 0.1781, 0.172]], "relaxed_in": "r²SCAN", "starting_structure": "a calculated one from the Alexandria database"}, "values": {"unscreened_plasma_energy_of_free_electrons_eV": 5.74, "least_unscreened_plasma_energy_over_polarisations_eV": 5.64, "polarisation_of_plasmon_and_onset": "none, as they are those of the mean ε", "lowest_plasmon_eV": 7.18, "interband_onset_eV": null, "reflectance_percent": {"450 nm": 55, "550 nm": 66, "633 nm": 75, "650 nm": 76}, "permittivity_at_633_nm": {"ε1": -12, "ε2": 7.8}, "interband_ε2": {"0.5 eV": 91, "0.75 eV": 51, "1 eV": 22, "1.25 eV": 13, "1.5 eV": 11, "2 eV": 7.2, "3 eV": 5.7, "5 eV": 3.7}, "plasmonic_quality_−ε1/ε2_at_633_nm": 1.5, "colour_CIELAB": {"L*": 85, "a*": 3, "b*": 11, "C*": 11}, "sunlight_absorbed_by_an_opaque_piece_percent": 25, "daylight_through_a_10_nm_film_percent": 45, "width_of_hyperbolic_range_eV": 0.0, "absorption_of_a_small_sphere_in_water_um2_per_um3": {"400 to 700 nm": 33, "700 to 1350 nm": 3.1}, "mean_interband_ε2_from_800_to_2500_nm": 32}, "ground_state": {"method": "r²SCAN", "program": "dft", "energy_above_hull_meV_per_atom": 56, "magnetic_order": "none"}, "notes_on_the_results": {"notes": ["The free electrons' plasma energy is 5.74 eV (5.7 along a, 5.6 along b and 5.8 along c). The mean ε₁ first rises through zero at 6.97 eV, but with an ε₂ of 2.0 that is too damped to count as a plasmon. With such a loss a zero counts only if its width is under a fifth of its energy, and this one's width is more than that energy. The lowest zero that is sharp, or has little loss, is the plasmon at 7.18 eV. By axis, the lowest plasmons are: 7.36 eV (a zero at 6.99 eV is too damped) along a, 7.64 eV (a zero at 6.83 eV is too damped) along b and 7.07 eV along c.", "The mean ε₂ of the transitions between bands is already over 1 at 0.3 eV, the lowest energy that is looked at, so no onset is given. A clear window, in which it stays under 1 just above the plasmon, is looked for only where the plasmon lies under 5 eV.", "At 633 nm, depending on the polarisation, it reflects 74% along a, 75% along b and 76% along c, a contrast of 2 points.", "The absorption of a small sphere of it in water has no strong, clear peak between 0.5 and 5 eV, but rises to 92 μm² per μm³ by 5 eV. The sphere's plasmon needs ε₁ near −3.5 and a small ε₂.", "From 6.83 eV to 7.35 eV, ε₁ is negative for one polarisation and positive for another, and that is the widest of several such stretches. But to count as hyperbolic it has to be larger in size than ε₂ in both, and no such range is 0.05 eV wide. Within that stretch it comes nearest at 7.24 eV, where ε is −0.13 + 1.9i along a, 0.08 + 2.0i along b and 0.13 + 1.9i along c."]}, "run_times": {"this_property": ["r²SCAN single point with independent-particle optics (13 atoms, 256 k-points, 128-point k-mesh for the optics, 206 bands, k·p interpolation between the k-points): 5.2 min on 4 vCPUs (Intel Xeon)."]}}